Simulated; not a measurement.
{"formula": "Zr2Ti4In3N3", "space_group": "C2/c", "property": "orbital make-up of the electronic states", "method": {"name": "r²SCAN, with Löwdin's projections of the states", "program": "our DFT code", "known_error": "In our tests on 61 crystals, our DFT code and VASP agreed within 0.05 eV on a centre and 1 point on a share nine times in ten, but another choice of orbitals often changes a share by 10 to 60% of itself, and typically moves a centre by 0.1 eV, or by 0.3 for an early metal's d and 0.7 for a metal's p."}, "notes": ["Our DFT code projects the states on free atoms' orbitals, made orthogonal by Löwdin's method, and our own script averages over energy, so counts and shares are approximate.", "A shell's centre is the mean energy of the middle 80% of its filled states, over all its element's atoms, and its marks are the means around their 10% and 90% points. Its count includes its share of the bonds, so a formally empty shell has one too.", "What a shell has below the lowest energy that is counted, as in the 2s bands of N, O and F, is left out, so its count can be short.", "Energies are from the Fermi level, and states are counted down to −12 eV, or −17 for In 5s. A shell may have gaps between its marks, so its centre is a mean and needn't be a level. Weight in a distant band can pull a mark far out, and the centre too.", "Densities of states are of both spins, and are converged to about 5%, except beside narrow peaks and in dips. Those at the Fermi level are averaged over about 0.1 eV, so beside a steep edge they take in its tail.", "The rest of the states lies in shells that aren't named, such as most elements' outer s, or in no orbital, as between the atoms. Most metals' empty p shells aren't projected on, so their neighbours' counts and shares take in part of that weight.", "These states are calculated without spin–orbit coupling, which would split In 5p."], "structure": {"cell": {"a": 9.459, "b": 5.46, "c": 14.585, "beta": 102.52}, "sites": [["Zr", "8f", 0.0511, 0.082, 0.9093], ["Ti", "8f", 0.1091, 0.4135, 0.0764], ["Ti", "8f", 0.2259, 0.4188, 0.4236], ["In", "4e", 0, 0.5489, 0.25], ["In", "8f", 0.1844, 0.1009, 0.2512], ["N", "4c", 0.25, 0.25, 0], ["N", "8f", 0.0858, 0.2569, 0.5]], "relaxed_in": "r²SCAN", "starting_structure": "a calculated one from the Open Quantum Materials Database"}, "values": {"filled_shells": {"Zr 4d": {"electrons_per_atom": 2.8, "centre_eV": -2.91, "lower_mark_eV": -6.2, "upper_mark_eV": -0.6}, "Ti 3d": {"electrons_per_atom": 2.7, "centre_eV": -2.47, "lower_mark_eV": -5.9, "upper_mark_eV": -0.4}, "In 5s": {"electrons_per_atom": 1.1, "centre_eV": -6.04, "lower_mark_eV": -9.1, "upper_mark_eV": -2.5}, "In 5p": {"electrons_per_atom": 2.3, "centre_eV": -3.21, "lower_mark_eV": -7.3, "upper_mark_eV": -1.3}, "N 2p": {"electrons_per_atom": 4.1, "centre_eV": -5.58, "lower_mark_eV": -6.6, "upper_mark_eV": -4.7}}, "states_at_the_fermi_level_per_eV_per_atom": 0.47, "mean_states_per_eV_per_atom_in_ranges_from_the_fermi_level": {"−1.5 to 0 eV": 0.4, "−0.3 to 0 eV": 0.43, "0 to 0.3 eV": 0.51, "0 to 1.5 eV": 0.67}, "shares_at_the_fermi_level_percent": {"Ti 3d": 66, "Zr 4d": 19, "In 5p": 7, "N 2p": 2, "In 5s": 1, "the rest": 5}, "states_at_the_fermi_level_per_eV_per_atom_of_its_element": {"Zr 4d": 0.53, "Ti 3d": 0.92, "In 5s": 0.015, "In 5p": 0.14, "N 2p": 0.043}}, "ground_state": {"method": "r²SCAN", "program": "our DFT code", "energy_above_hull_meV_per_atom": 17, "magnetic_order": "none"}, "notes_on_the_results": {"notes": ["Within 1.5 eV of the Fermi level the density of states, per eV and atom and averaged over about 0.1 eV, is highest (0.87) at +1.35 eV. Within 1.5 eV of the Fermi level it is lowest (0.28) at −0.50 eV."]}, "run_times": {"this_property": ["Our DFT code, r²SCAN single point with density of states (24 atoms, 8×8×8 k-mesh, 14×14×14 k-mesh for the density of states): 9.6 min on 16 vCPUs (Intel Xeon)."]}}